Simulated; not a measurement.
{"formula": "HfV2Al4", "space_group": "I4/mmm", "property": "optical response and colour of a metal", "method": {"name": "r²SCAN", "program": "dft", "known_error": "In our tests on 21 metals, its reflectance near 633 nm missed the measured one by 4 percentage points in the median, but by 19 to 28 in copper, TiN and AuAl₂, and in an earlier test by 38 in VN."}, "notes": ["The spectrum is that of independent particles, without local fields or spin–orbit coupling. The free electrons' damping isn't calculated, but taken as 0.1 eV. The transitions between bands are smeared by 0.1 eV, and their lifetimes, which would smooth peaks and dips, are left out.", "A reflectance is a flat surface's at normal incidence, and the colour is that of its mirror reflection in daylight. They and ε are means over polarisations. The film is free-standing and has that mean ε, and the sunlight is AM1.5G. The sphere is far smaller than the wavelength, and a value for a range is a mean over photon energy.", "These are the figures of the magnetic order that is given, and can change much with that order. The plasma energy and colour can be far off if the moments are false.", "The lowest plasmon is taken as the first energy at which ε₁ rises through zero with an ε₂ under 2, or under 5 if that zero is sharp. The strongest peak of energy loss can lie far higher. Over 8 eV ε₁ often grazes zero, so the plasmon can be many eV wide, and another zero could have counted. Its energy hasn't been tested against measurement."], "caution": "The crystal's structure or ground state is in some doubt; see the notes after the results.", "values": {"unscreened_plasma_energy_of_free_electrons_eV": 1.98, "least_unscreened_plasma_energy_over_polarisations_eV": 1.47, "polarisation_of_plasmon_and_onset": "across c", "lowest_plasmon_eV": 17.2, "interband_onset_eV": null, "reflectance_percent": {"450 nm": 47, "550 nm": 54, "633 nm": 53, "650 nm": 53}, "permittivity_at_633_nm": {"ε1": 6.5, "ε2": 24}, "interband_ε2": {"0.5 eV": 55, "0.75 eV": 36, "1 eV": 25, "1.25 eV": 23, "1.5 eV": 26, "2 eV": 24, "3 eV": 12, "5 eV": 14}, "colour_CIELAB": {"L*": 78, "a*": -4, "b*": 5, "C*": 7}, "sunlight_absorbed_by_an_opaque_piece_percent": 47, "daylight_through_a_10_nm_film_percent": 19, "width_of_hyperbolic_range_eV": 0.0, "absorption_of_a_small_sphere_in_water_um2_per_um3": {"400 to 700 nm": 14, "700 to 1350 nm": 4.3}, "mean_interband_ε2_from_800_to_2500_nm": 31}, "structure": {"cell": {"a": 6.549, "c": 5.156}, "sites": [["Hf", "2a", 0, 0, 0], ["V", "4d", 0, 0.5, 0.25], ["Al", "8h", 0.3033, 0.3033, 0]], "relaxed_in": "r²SCAN", "starting_structure": "a calculated one, made by putting other elements into a structure from the Materials Project or the Crystallography Open Database and relaxing it with the learned potential PET-OMat"}, "ground_state": {"method": "r²SCAN", "program": "dft", "energy_above_hull_meV_per_atom": 0, "magnetic_order": "antiferromagnetic"}, "notes_on_the_results": {"notes": ["The free electrons' plasma energy is 1.98 eV (2.2 across c and 1.5 along c). The plasmon is given for light polarised across c, where the crystal conducts best. That polarisation's ε₁ first rises through zero at 0.24 eV, but with an ε₂ of 102 that is too damped to count as a plasmon. The lowest zero that is sharp, or has little loss, is the plasmon at 17.20 eV.", "Up to 8 eV, the mean ε₂ of the transitions between bands has a local peak of 15 at 4.6 eV. For light polarised across c, the ε₂ of the transitions between bands is already over 1 at 0.3 eV, the lowest energy that is looked at, so no onset is given. A clear window, in which it stays under 1 just above the plasmon, is looked for only where the plasmon lies under 5 eV.", "At 633 nm, depending on the polarisation, it reflects 50% across c and 58% along c, a contrast of 8 points.", "The absorption of a small sphere of it in water has no strong, clear peak between 0.5 and 5 eV, but rises to 39 μm² per μm³ by 5 eV. The sphere's plasmon needs ε₁ near −3.5 and a small ε₂.", "From 2.70 eV to 3.11 eV, ε₁ is negative for one polarisation and positive for another, and that is the widest of several such stretches. But to count as hyperbolic it has to be larger in size than ε₂ in both, and no such range is 0.05 eV wide. Within that stretch it comes nearest at 2.81 eV, where ε is 1.5 + 12i across c and −1.7 + 15i along c.", "The remaining notes are on the crystal's structure and ground state.", "Only some starts reach its moments, and DFT often gives such a metal moments that the real one lacks, so this one's may not be real."]}, "run_times": {"this_property": ["r²SCAN single point with independent-particle optics (14 atoms, 384 k-points, 97 empty bands, spin-polarised): 37 min on 16 vCPUs (AMD EPYC)."]}}